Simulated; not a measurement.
{"material": "amorphous SiO₂/largely crystalline HfO₂ with an oxide layer of 50% Nd and 50% Sc", "family": "dipole layers between amorphous silica and largely crystalline hafnia", "design": {"dopant": "Sc", "codopant": "Nd", "share": 50}, "added_cations_1e14_per_cm2": {"Nd": 3.63, "Sc": 3.63}, "method": "Learned potentials made this structure. NEP89 quenched the two films, and PET-MAD relaxed them, and then, with every mass set to 25 u, melted the middle of the stack at 5000 K, held it at 3200 K for 4.5 ps, cooled it to 1400 K in 9 ps and then to 100 K, and relaxed it. r²SCAN in our DFT code at 500 eV (PAW, Γ point, dipole correction) then relaxed it for up to 12 steps, towards 0.12 eV/Å. Atoms tagged 0 stayed where the potentials put them, and those tagged 2 moved as one body. The undoped stacks' and crystalline oxides' values were calculated beforehand in our DFT code, with the same PAW files. A threshold shift is the vacuum step of a blank, which is the same stack with a layer of HfO₂, less this stack's. The learned potential is poor for open 4f shells, so it melted La in place of Nd, and only the DFT relaxation tells the two apart. There Nd is trivalent, with its 4f electrons held in the core, so their levels are left out of the gap.", "check_against_measurements": "This method missed its check: for six elements, differences between mean shifts were 0.32 V off, where 0.25 was allowed and predicting no change gives 0.44. That supports a large change's direction, and not its size. The other quantities are unchecked. No measured shift was compared for Nd. Measured with Sc alone, in other stacks: −0.05 V for a whole film of its oxide, with fixed charge taken out (Adachi et al., ECS Transactions 11(4), 157, 2007).", "limits": "There is no silicon channel, gate metal or fixed charge, and the layer was put at the interface by hand. The potentials have no explicit long-range electrostatics. PET-MAD's energies favour large dipoles more than r²SCAN's do, so it probably exaggerates differences between layers. The slab's free faces can set its gap. The melt's height is fixed by an assumed volume for each oxide, which the added thickness mostly repeats.", "note": "This is one small glass. Its step scatters from glass to glass by 0.6 to 1.2 V, depending on the layer, so only the mean of many is a prediction. A state's shares are as our DFT code divides it among the atoms, and another division would give other shares.", "caution": "Some of these results are doubtful; see the notes after them.", "zero_of_the_shifts": "The blank only adds HfO₂ to HfO₂, which should shift nothing, yet its vacuum step lies 0.26 ± 0.05 V from that of the stack with no layer, for an unknown cause. So the zero of these shifts is unsure by about that much, and those from the blank were mostly more negative than the measured ones.", "threshold_shift_of_all_cells_V": {"mean": -0.433, "standard_error": 0.063, "cells": 128, "mean_from_the_stack_with_no_layer": -0.168}, "r2SCAN": {"vacuum_step_hafnia_less_silica_eV": -0.649, "slab_gap_eV": 4.113, "highest_filled_state_shares": {"O": 0.95, "Si": 0.0, "Hf": 0.05, "Nd": 0.0, "Sc": 0.0}, "lowest_empty_state_shares": {"O": 0.3, "Si": 0.01, "Hf": 0.13, "Nd": 0.06, "Sc": 0.49}, "threshold_shift_V": -0.405, "largest_force_left_eV_per_angstrom": 0.093, "dopants": {"Nd": {"effective_coordination_number": 5.01, "oxygen_bond_angstrom": 2.381, "share_of_its_oxygens_on_Si": 0.44, "share_of_its_oxygens_on_Hf": 0.62}, "Sc": {"effective_coordination_number": 5.35, "oxygen_bond_angstrom": 2.111, "share_of_its_oxygens_on_Si": 0.45, "share_of_its_oxygens_on_Hf": 0.55}}, "Si_O_Si_bridges": 41, "oxygens_on_one_Si": 14, "O_O_bonds": 0}, "structure_from_the_learned_potentials": {"cell_angstrom": [10.5, 10.5, 29.0], "elements": "O Si O O O Si Si Si Si O O Si O O Si O O Si O O O Si O O O O O Si Si Si O O O O O Si O Si O Si O O O Si Si O O O Si Si O O Si O Si O O O O O O Si O O Si O O O O O O Si Hf O O Hf O Hf O Hf O O Hf O Hf O O O O O Hf Hf Hf O O Hf O O O Hf O Hf O Hf O O O O Hf Hf Hf Hf O Hf O O O Hf O O O O O Hf O Hf O O O O Hf O O O O Hf O O O O O Hf O O O Nd O O Nd O O O Sc Nd Sc O O Sc O Nd O O O Sc", "tags": "00010110100001111010110111100011010001011100000110011110100001100101011122221121112222111111222122112222111122111222211221212211111221112122221111111111111111111111", "positions_angstrom": [[9.705, 2.914, 5.218], [5.353, 4.503, 6.629], [2.316, 9.972, 5.743], [7.048, 2.664, 9.81], [0.91, 6.389, 7.558], [9.767, 4.008, 12.843], [5.432, 8.629, 10.657], [0.956, 6.766, 5.959], [2.388, 8.537, 10.77], [6.154, 0.969, 7.824], [7.594, 1.298, 5.656], [10.492, 2.656, 8.368], [0.578, 3.699, 7.273], [8.236, 9.087, 9.671], [4.418, 2.78, 10.878], [1.634, 7.434, 9.876], [2.408, 9.964, 9.978], [9.18, 1.547, 5.995], [5.359, 10.12, 10.045], [6.654, 5.392, 6.249], [0.531, 4.248, 11.842], [2.473, 8.819, 13.796], [1.204, 1.643, 8.746], [1.206, 8.795, 14.82], [6.411, 5.711, 13.04], [5.212, 2.094, 12.103], [8.453, 3.367, 11.958], [7.882, 5.614, 7.255], [3.874, 9.891, 6.279], [2.011, 6.292, 8.744], [9.19, 5.461, 13.377], [6.048, 7.638, 9.548], [5.508, 2.968, 6.112], [2.736, 5.723, 11.891], [10.183, 0.298, 5.645], [0.75, 9.684, 6.208], [4.953, 0.424, 5.577], [7.686, 7.577, 9.428], [9.308, 1.839, 7.593], [1.977, 4.526, 11.166], [10.486, 10.251, 10.286], [2.9, 3.18, 11.243], [0.666, 5.363, 5.136], [6.073, 1.426, 6.259], [3.725, 6.947, 6.442], [9.153, 5.271, 6.41], [5.13, 4.514, 8.25], [1.9, 4.888, 9.544], [8.448, 2.432, 10.602], [10.303, 4.247, 5.952], [4.221, 5.457, 5.984], [9.739, 2.977, 9.766], [1.11, 0.057, 9.173], [9.034, 8.965, 12.205], [6.332, 4.046, 9.299], [3.804, 10.355, 7.843], [8.385, 0.875, 11.04], [2.442, 7.147, 5.506], [4.506, 8.368, 6.204], [0.769, 9.697, 7.841], [0.193, 8.203, 5.742], [9.025, 9.882, 10.854], [6.182, 8.492, 12.086], [7.91, 7.113, 7.905], [4.909, 0.551, 8.793], [1.85, 8.743, 12.284], [7.689, 4.542, 8.476], [4.371, 1.92, 9.501], [3.37, 6.848, 8.038], [3.234, 10.201, 14.202], [8.203, 6.585, 10.569], [3.686, 2.092, 17.857], [0.98, 6.619, 23.425], [0.971, 2.617, 21.857], [0.979, 5.142, 22.041], [4.478, 1.365, 23.438], [9.943, 1.602, 19.145], [6.325, 10.238, 17.593], [2.729, 5.469, 23.858], [0.993, 2.84, 19.723], [10.201, 0.633, 15.964], [9.628, 9.262, 20.178], [6.227, 4.029, 22.331], [6.229, 0.217, 23.864], [0.976, 1.362, 23.437], [7.975, 10.396, 22.043], [6.414, 3.682, 20.176], [2.598, 4.043, 20.178], [3.143, 2.324, 16.306], [7.781, 0.92, 16.715], [6.223, 4.724, 18.526], [2.832, 5.181, 18.462], [7.978, 6.618, 23.428], [4.474, 7.866, 21.85], [0.978, 10.397, 22.036], [4.399, 3.871, 15.68], [2.726, 2.659, 23.812], [7.973, 2.619, 21.852], [2.328, 1.719, 18.649], [7.989, 5.505, 15.116], [6.23, 7.908, 23.805], [7.977, 1.367, 23.436], [4.478, 10.394, 22.049], [2.728, 4.027, 22.336], [9.689, 3.911, 20.203], [2.756, 9.156, 20.209], [7.383, 0.698, 19.186], [3.373, 5.485, 16.529], [6.227, 9.28, 22.333], [9.727, 9.283, 22.322], [8.076, 7.971, 19.666], [8.701, 1.909, 15.161], [6.204, 8.713, 20.137], [4.478, 6.613, 23.433], [2.721, 7.911, 23.803], [9.72, 2.663, 23.814], [7.973, 7.868, 21.843], [0.938, 8.358, 19.588], [2.356, 7.017, 18.936], [9.729, 5.474, 23.855], [4.477, 5.142, 22.042], [4.43, 3.558, 18.035], [9.728, 7.914, 23.793], [4.325, 7.952, 19.682], [4.474, 2.615, 21.852], [2.726, 9.28, 22.328], [8.051, 0.579, 13.955], [4.353, 4.632, 13.886], [4.727, 0.902, 17.906], [9.997, 6.884, 19.297], [9.5, 5.152, 18.421], [9.729, 0.219, 23.853], [6.228, 5.467, 23.856], [4.808, 8.634, 17.873], [0.657, 9.491, 17.976], [8.059, 2.415, 19.768], [2.723, 0.217, 23.856], [7.997, 3.658, 18.117], [7.977, 5.146, 22.04], [0.98, 7.868, 21.839], [6.224, 2.66, 23.807], [9.726, 4.031, 22.337], [6.123, 5.185, 16.334], [7.987, 8.924, 17.89], [10.109, 2.945, 14.006], [1.879, 0.139, 16.306], [0.906, 4.333, 18.241], [5.454, 2.401, 14.755], [9.328, 9.173, 14.546], [3.941, 8.052, 11.0], [7.638, 3.588, 14.645], [7.576, 6.148, 18.93], [6.145, 3.638, 13.188], [5.003, 7.392, 15.986], [7.789, 7.063, 12.422], [9.314, 5.588, 16.506], [7.776, 7.448, 14.596], [4.378, 6.289, 12.67], [4.726, 6.021, 19.086], [5.567, 0.274, 13.775], [5.356, 4.21, 10.678], [3.632, 7.648, 14.0], [5.918, 9.556, 15.7], [9.32, 0.062, 18.032]]}, "structure_after_r2SCAN": {"cell_angstrom": [10.5, 10.5, 29.0], "elements": "O Si O O O Si Si Si Si O O Si O O Si O O Si O O O Si O O O O O Si Si Si O O O O O Si O Si O Si O O O Si Si O O O Si Si O O Si O Si O O O O O O Si O O Si O O O O O O Si Hf O O Hf O Hf O Hf O O Hf O Hf O O O O O Hf Hf Hf O O Hf O O O Hf O Hf O Hf O O O O Hf Hf Hf Hf O Hf O O O Hf O O O O O Hf O Hf O O O O Hf O O O O Hf O O O O O Hf O O O Nd O O Nd O O O Sc Nd Sc O O Sc O Nd O O O Sc", "tags": "00010110100001111010110111100011010001011100000110011110100001100101011122221121112222111111222122112222111122111222211221212211111221112122221111111111111111111111", "positions_angstrom": [[9.705, 2.914, 5.218], [5.353, 4.503, 6.629], [2.316, 9.972, 5.743], [7.055, 2.668, 9.798], [0.91, 6.389, 7.558], [9.78, 4.162, 12.759], [5.468, 8.684, 10.676], [0.956, 6.766, 5.959], [2.424, 8.542, 10.745], [6.154, 0.969, 7.824], [7.594, 1.298, 5.656], [10.492, 2.656, 8.368], [0.578, 3.699, 7.273], [8.269, 9.152, 9.666], [4.416, 2.799, 10.859], [1.639, 7.444, 9.867], [2.433, 9.967, 9.95], [9.18, 1.547, 5.995], [5.374, 10.157, 10.044], [6.654, 5.392, 6.249], [0.531, 4.34, 11.744], [2.515, 8.935, 13.774], [1.204, 1.643, 8.746], [1.2, 9.048, 14.733], [6.414, 5.859, 12.857], [5.243, 2.135, 12.062], [8.459, 3.476, 11.903], [7.882, 5.614, 7.255], [3.874, 9.891, 6.279], [2.011, 6.292, 8.744], [9.223, 5.643, 13.239], [6.112, 7.674, 9.601], [5.508, 2.968, 6.112], [2.741, 5.79, 11.828], [10.183, 0.298, 5.645], [0.75, 9.684, 6.208], [4.953, 0.424, 5.577], [7.744, 7.628, 9.421], [9.308, 1.839, 7.593], [2.003, 4.568, 11.133], [10.52, 10.278, 10.302], [2.909, 3.213, 11.248], [0.666, 5.363, 5.136], [6.073, 1.426, 6.259], [3.725, 6.947, 6.442], [9.153, 5.271, 6.41], [5.13, 4.514, 8.25], [1.939, 4.876, 9.505], [8.461, 2.486, 10.585], [10.303, 4.247, 5.952], [4.221, 5.457, 5.984], [9.749, 3.019, 9.748], [1.124, 0.059, 9.17], [9.055, 9.068, 12.236], [6.333, 4.044, 9.286], [3.804, 10.355, 7.843], [8.426, 0.94, 11.042], [2.442, 7.147, 5.506], [4.506, 8.368, 6.204], [0.769, 9.697, 7.841], [0.193, 8.203, 5.742], [9.051, 9.945, 10.862], [6.195, 8.659, 12.113], [7.91, 7.113, 7.905], [4.909, 0.551, 8.793], [1.919, 8.788, 12.258], [7.689, 4.542, 8.476], [4.36, 1.932, 9.483], [3.37, 6.848, 8.038], [3.343, 10.302, 14.149], [8.32, 6.666, 10.548], [3.86, 2.326, 17.726], [1.191, 7.026, 23.184], [1.183, 3.024, 21.616], [1.191, 5.549, 21.8], [4.689, 1.772, 23.196], [10.133, 1.983, 18.917], [6.494, 10.458, 17.546], [2.941, 5.876, 23.616], [1.191, 3.204, 19.501], [10.232, 0.848, 15.799], [9.84, 9.631, 19.935], [6.438, 4.436, 22.09], [6.441, 0.624, 23.622], [1.187, 1.769, 23.196], [8.187, 10.803, 21.802], [6.619, 4.036, 19.954], [2.798, 4.404, 19.95], [3.282, 2.521, 16.169], [7.864, 1.226, 16.633], [6.404, 5.049, 18.31], [3.025, 5.516, 18.233], [8.189, 7.025, 23.186], [4.686, 8.273, 21.608], [1.189, 10.804, 21.794], [4.539, 4.055, 15.542], [2.938, 3.066, 23.57], [8.184, 3.026, 21.61], [2.498, 2.004, 18.519], [8.119, 5.686, 15.044], [6.442, 8.315, 23.564], [8.188, 1.774, 23.194], [4.69, 10.8, 21.807], [2.939, 4.434, 22.094], [9.883, 4.289, 19.975], [2.969, 9.512, 19.976], [7.616, 1.006, 19.057], [3.579, 5.736, 16.32], [6.439, 9.687, 22.092], [9.938, 9.69, 22.08], [8.309, 8.287, 19.446], [8.705, 2.11, 15.049], [6.405, 9.105, 19.795], [4.69, 7.02, 23.191], [2.933, 8.318, 23.561], [9.931, 3.07, 23.572], [8.185, 8.275, 21.601], [1.16, 8.712, 19.368], [2.556, 7.346, 18.736], [9.94, 5.88, 23.614], [4.688, 5.549, 21.801], [4.618, 3.8, 17.842], [9.939, 8.321, 23.551], [4.497, 8.263, 19.449], [4.686, 3.022, 21.611], [2.938, 9.686, 22.086], [8.079, 0.745, 13.869], [4.418, 4.683, 13.713], [4.904, 1.143, 17.79], [10.197, 7.241, 19.075], [9.702, 5.502, 18.214], [9.94, 0.626, 23.612], [6.439, 5.874, 23.614], [4.934, 8.885, 17.626], [0.904, 9.858, 17.78], [8.262, 2.768, 19.541], [2.934, 0.624, 23.615], [8.196, 3.999, 17.872], [8.188, 5.553, 21.799], [1.191, 8.275, 21.597], [6.436, 3.066, 23.565], [9.937, 4.438, 22.095], [6.277, 5.448, 16.153], [8.258, 9.214, 17.658], [10.167, 3.15, 13.948], [1.929, 0.466, 16.054], [1.104, 4.67, 18.013], [5.607, 2.557, 14.67], [9.269, 9.375, 14.576], [3.983, 8.06, 10.956], [7.71, 3.816, 14.496], [7.769, 6.481, 18.703], [6.231, 3.783, 13.032], [5.258, 7.654, 15.774], [7.847, 7.189, 12.382], [9.54, 5.924, 16.302], [7.745, 7.594, 14.544], [4.376, 6.383, 12.618], [4.921, 6.331, 18.872], [5.65, 0.445, 13.721], [5.366, 4.223, 10.655], [3.66, 7.75, 14.0], [6.205, 9.786, 15.598], [9.514, 0.387, 17.884]]}, "notes_on_the_results": {"known_limit": "Where our DFT code holds a lanthanide's 4f shell in the core, it uses pslibrary's PAW files with an added f projector. That projector was set by agreement with VASP, so a repeat in VASP isn't wholly independent. "}, "run_times": ["melt and quench of 2 cells with the learned potential PET-MAD, 64 runs (164 atoms): 2,202 to 6,378 s each on 4 vCPUs (AMD EPYC, Intel Xeon).", "r²SCAN relaxation in our DFT code, 128 runs (164 atoms): 132 to 704 s each on 16 vCPUs (AMD EPYC, Intel Xeon).", "HSE06 single point in our DFT code, 4 runs (164 atoms): 435 to 778 s each on 16 vCPUs (AMD EPYC)."]}